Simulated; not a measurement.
{"series": "On GaF₃(01-12) at its sixfold site, one Ga atom takes one hfac after another", "what_changes": "their number", "about": "These values are gathered from the members' own records, and the series may have further members that aren't given here. A pair of members is compared in the methods that have both. The methods disagree on it if two put it in opposite orders, each by more than any stated margin, and it's otherwise too close to tell if one is within that margin. Signs are counted likewise. A percentage is null where the mean size is within the margin. Agreement between methods doesn't show that they're right.", "quantities": [{"quantity": "the energy to take up the last ligand from its acid, in eV", "methods_and_checks": ["A model of a step in thermal atomic layer etching. Materials and reagents are varied systematically, so this pair needn't be a known or workable etch. Each value is the energy of its equation's right side less the left, so a large positive one is a very unfavourable step. What isn't in square brackets is a gas. Each gas is the one written molecule, though some would condense or form dimers, as those of Al and Ga do strongly. Plane-wave PAW DFT, with no zero-point terms. Learned potentials proposed the structures, r²SCAN+rVV10 converged them, and any other method is a single point on those. RPBE has no dispersion term, so can put a state that dispersion binds, as it does a large adsorbed molecule, far too high. This sort missed our check against the temperatures at which chlorosilanes and TiCl₄ begin to etch fluoride powders, which tests only an order. Over 17 cases, the energy of an atom's whole removal from one flat face in r²SCAN+rVV10 put 28 of 38 like pairs (74%) in the measured order, where the mark was 75% and chance gives 50%. Those cases rest on seven slabs, and no other ligand or sort of surface was tested. With two or more ligands on the atom, one search alone can miss a far lower form. "], "members": [{"member": "1", "note": "[surface] + Hhfac → [Ga with 1 hfac] + HF. hfac is hexafluoroacetylacetonate.", "r²SCAN+rVV10": -1.08, "HSE06-D3(BJ)": -0.71, "rev-vdW-DF2": -0.61, "RPBE": 0.71, "ωB97M-V": -1.04}, {"member": "2", "note": "[Ga with 1 hfac] + Hhfac → [Ga with 2 hfac] + HF. hfac is hexafluoroacetylacetonate. By a learned potential, the surface with 2 hfac on its Ga atom and 2 F fewer is metastable by about 1.0 eV.", "r²SCAN+rVV10": 0.02, "HSE06-D3(BJ)": 0.42, "rev-vdW-DF2": 0.31, "RPBE": 1.81, "ωB97M-V": 0.05}, {"member": "3", "note": "[Ga with 2 hfac] + Hhfac → [Ga with 3 hfac] + HF. With 3 hfac, the Ga atom has moved 2.1 Å from its site, and is already partly removed. hfac is hexafluoroacetylacetonate. By a learned potential, the surface with 3 hfac on its Ga atom and 3 F fewer is metastable by about 1.4 eV. Its own record lists a doubt.", "r²SCAN+rVV10": 1.02, "HSE06-D3(BJ)": 0.98, "rev-vdW-DF2": 1.09, "ωB97M-V": 0.86}]}, {"quantity": "the energy for the atom to leave with its ligands, in eV", "methods_and_checks": ["A model of a step in thermal atomic layer etching. Materials and reagents are varied systematically, so this pair needn't be a known or workable etch. Each value is the energy of its equation's right side less the left, so a large positive one is a very unfavourable step. What isn't in square brackets is a gas. Each gas is the one written molecule, though some would condense or form dimers, as those of Al and Ga do strongly. Plane-wave PAW DFT, with no zero-point terms. Learned potentials proposed the structures, r²SCAN+rVV10 converged them, and any other method is a single point on those. RPBE has no dispersion term, so can put a state that dispersion binds, as it does a large adsorbed molecule, far too high. This sort missed our check against the temperatures at which chlorosilanes and TiCl₄ begin to etch fluoride powders, which tests only an order. Over 17 cases, the energy of an atom's whole removal from one flat face in r²SCAN+rVV10 put 28 of 38 like pairs (74%) in the measured order, where the mark was 75% and chance gives 50%. Those cases rest on seven slabs, and no other ligand or sort of surface was tested. With two or more ligands on the atom, one search alone can miss a far lower form. "], "members": [{"member": "1", "note": "[Ga with 1 hfac] → [vacancy] + GaF₂(hfac). In r²SCAN+rVV10 the vacancy can heal by 1.0 eV.", "r²SCAN+rVV10": 4.89, "HSE06-D3(BJ)": 4.0, "rev-vdW-DF2": 3.55, "RPBE": 0.85, "ωB97M-V": 4.59}, {"member": "2", "note": "[Ga with 2 hfac] → [vacancy] + GaF(hfac)₂. By a learned potential, the surface with 2 hfac on its Ga atom and 2 F fewer is metastable by about 1.0 eV. In r²SCAN+rVV10 the vacancy can heal by 1.0 eV.", "r²SCAN+rVV10": 4.65, "HSE06-D3(BJ)": 3.4, "rev-vdW-DF2": 3.14, "RPBE": -0.84, "ωB97M-V": 4.31}, {"member": "3", "note": "[Ga with 3 hfac] → [vacancy] + Ga(hfac)₃. With 3 hfac, the Ga atom has moved 2.1 Å from its site, and is already partly removed. By a learned potential, the surface with 3 hfac on its Ga atom and 3 F fewer is metastable by about 1.4 eV. In r²SCAN+rVV10 the vacancy can heal by 1.0 eV. Its own record lists a doubt.", "r²SCAN+rVV10": 3.11, "HSE06-D3(BJ)": 2.0, "rev-vdW-DF2": 1.64, "ωB97M-V": 2.92}]}, {"quantity": "the energy of the whole removal from this site, in eV", "methods_and_checks": ["A model of a step in thermal atomic layer etching. Materials and reagents are varied systematically, so this pair needn't be a known or workable etch. Each value is the energy of its equation's right side less the left, so a large positive one is a very unfavourable step. What isn't in square brackets is a gas. Each gas is the one written molecule, though some would condense or form dimers, as those of Al and Ga do strongly. Plane-wave PAW DFT, with no zero-point terms. Learned potentials proposed the structures, r²SCAN+rVV10 converged them, and any other method is a single point on those. RPBE has no dispersion term, so can put a state that dispersion binds, as it does a large adsorbed molecule, far too high. This sort missed our check against the temperatures at which chlorosilanes and TiCl₄ begin to etch fluoride powders, which tests only an order. Over 17 cases, the energy of an atom's whole removal from one flat face in r²SCAN+rVV10 put 28 of 38 like pairs (74%) in the measured order, where the mark was 75% and chance gives 50%. Those cases rest on seven slabs, and no other ligand or sort of surface was tested. With two or more ligands on the atom, one search alone can miss a far lower form. "], "members": [{"member": "1", "note": "[surface] + Hhfac → [vacancy] + GaF₂(hfac) + HF. In r²SCAN+rVV10 the vacancy can heal by 1.0 eV.", "r²SCAN+rVV10": 3.81, "HSE06-D3(BJ)": 3.29, "rev-vdW-DF2": 2.94, "RPBE": 1.56, "ωB97M-V": 3.55}, {"member": "2", "note": "[surface] + 2 Hhfac → [vacancy] + GaF(hfac)₂ + 2 HF. In r²SCAN+rVV10 the vacancy can heal by 1.0 eV.", "r²SCAN+rVV10": 3.59, "HSE06-D3(BJ)": 3.12, "rev-vdW-DF2": 2.84, "RPBE": 1.68, "ωB97M-V": 3.32}, {"member": "3", "note": "[surface] + 3 Hhfac → [vacancy] + Ga(hfac)₃ + 3 HF. In r²SCAN+rVV10 the vacancy can heal by 1.0 eV. Its own record lists a doubt.", "r²SCAN+rVV10": 3.07, "HSE06-D3(BJ)": 2.68, "rev-vdW-DF2": 2.43, "RPBE": 1.69, "ωB97M-V": 2.79}], "agreement": {"margin": 0.03, "all methods but RPBE": {"on_each_member's_sign": {"agree": 3, "disagree": 0}, "on_each_pair's_order": {"agree": 3, "disagree": 0}}, "all methods": {"on_each_member's_sign": {"agree": 3, "disagree": 0}, "on_each_pair's_order": {"agree": 0, "disagree": 2, "too_close_to_tell": 1}}, "HSE06-D3(BJ) against r²SCAN+rVV10": {"on_each_member's_sign": {"agree": 3, "disagree": 0}, "on_each_pair's_order": {"agree": 3, "disagree": 0}, "mean_difference": -0.46, "mean_absolute_difference_as_percent_of_the_mean_size": 13.2, "mean_absolute_difference_in_changes_between_members_as_percent_of_their_mean_size": 17.6}, "rev-vdW-DF2 against r²SCAN+rVV10": {"on_each_member's_sign": {"agree": 3, "disagree": 0}, "on_each_pair's_order": {"agree": 3, "disagree": 0}, "mean_difference": -0.753, "mean_absolute_difference_as_percent_of_the_mean_size": 21.6, "mean_absolute_difference_in_changes_between_members_as_percent_of_their_mean_size": 31.1}, "ωB97M-V against r²SCAN+rVV10": {"on_each_member's_sign": {"agree": 3, "disagree": 0}, "on_each_pair's_order": {"agree": 3, "disagree": 0}, "mean_difference": -0.27, "mean_absolute_difference_as_percent_of_the_mean_size": 7.7, "mean_absolute_difference_in_changes_between_members_as_percent_of_their_mean_size": 2.7}, "RPBE against r²SCAN+rVV10": {"on_each_member's_sign": {"agree": 3, "disagree": 0}, "on_each_pair's_order": {"agree": 0, "disagree": 2, "too_close_to_tell": 1}, "mean_difference": -1.85, "mean_absolute_difference_as_percent_of_the_mean_size": 52.9, "mean_absolute_difference_in_changes_between_members_as_percent_of_their_mean_size": 117.6}}}, {"quantity": "the energy of the whole removal from the bulk crystal, in eV", "methods_and_checks": ["A model of a step in thermal atomic layer etching. Materials and reagents are varied systematically, so this pair needn't be a known or workable etch. Each value is the energy of its equation's right side less the left, so a large positive one is a very unfavourable step. What isn't in square brackets is a gas. Each gas is the one written molecule, though some would condense or form dimers, as those of Al and Ga do strongly. Plane-wave PAW DFT, with no zero-point terms. Learned potentials proposed the structures, r²SCAN+rVV10 converged them, and any other method is a single point on those. RPBE has no dispersion term, so can put a state that dispersion binds, as it does a large adsorbed molecule, far too high. This sort missed our check against the temperatures at which chlorosilanes and TiCl₄ begin to etch fluoride powders, which tests only an order. Over 17 cases, the energy of an atom's whole removal from one flat face in r²SCAN+rVV10 put 28 of 38 like pairs (74%) in the measured order, where the mark was 75% and chance gives 50%. Those cases rest on seven slabs, and no other ligand or sort of surface was tested. With two or more ligands on the atom, one search alone can miss a far lower form. "], "members": [{"member": "1", "note": "[Ga's share of the crystal] + Hhfac → GaF₂(hfac) + HF.", "r²SCAN+rVV10": 2.07, "HSE06-D3(BJ)": 1.71, "rev-vdW-DF2": 1.53, "RPBE": 0.64, "ωB97M-V": 1.92}, {"member": "2", "note": "[Ga's share of the crystal] + 2 Hhfac → GaF(hfac)₂ + 2 HF.", "r²SCAN+rVV10": 1.85, "HSE06-D3(BJ)": 1.54, "rev-vdW-DF2": 1.43, "RPBE": 0.76, "ωB97M-V": 1.68}, {"member": "3", "note": "[Ga's share of the crystal] + 3 Hhfac → Ga(hfac)₃ + 3 HF. Its own record lists a doubt.", "r²SCAN+rVV10": 1.33, "HSE06-D3(BJ)": 1.11, "rev-vdW-DF2": 1.02, "RPBE": 0.77, "ωB97M-V": 1.15}], "agreement": {"margin": 0.03, "all methods but RPBE": {"on_each_member's_sign": {"agree": 3, "disagree": 0}, "on_each_pair's_order": {"agree": 3, "disagree": 0}}, "all methods": {"on_each_member's_sign": {"agree": 3, "disagree": 0}, "on_each_pair's_order": {"agree": 0, "disagree": 2, "too_close_to_tell": 1}}, "HSE06-D3(BJ) against r²SCAN+rVV10": {"on_each_member's_sign": {"agree": 3, "disagree": 0}, "on_each_pair's_order": {"agree": 3, "disagree": 0}, "mean_difference": -0.297, "mean_absolute_difference_as_percent_of_the_mean_size": 17.0, "mean_absolute_difference_in_changes_between_members_as_percent_of_their_mean_size": 18.9}, "rev-vdW-DF2 against r²SCAN+rVV10": {"on_each_member's_sign": {"agree": 3, "disagree": 0}, "on_each_pair's_order": {"agree": 3, "disagree": 0}, "mean_difference": -0.423, "mean_absolute_difference_as_percent_of_the_mean_size": 24.2, "mean_absolute_difference_in_changes_between_members_as_percent_of_their_mean_size": 31.1}, "ωB97M-V against r²SCAN+rVV10": {"on_each_member's_sign": {"agree": 3, "disagree": 0}, "on_each_pair's_order": {"agree": 3, "disagree": 0}, "mean_difference": -0.167, "mean_absolute_difference_as_percent_of_the_mean_size": 9.5, "mean_absolute_difference_in_changes_between_members_as_percent_of_their_mean_size": 4.1}, "RPBE against r²SCAN+rVV10": {"on_each_member's_sign": {"agree": 3, "disagree": 0}, "on_each_pair's_order": {"agree": 0, "disagree": 2, "too_close_to_tell": 1}, "mean_difference": -1.03, "mean_absolute_difference_as_percent_of_the_mean_size": 58.7, "mean_absolute_difference_in_changes_between_members_as_percent_of_their_mean_size": 117.6}}}]}